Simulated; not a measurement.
{"formula": "C10H8N8", "space_group": "P-1", "property": "spin–orbit splittings at the band edges", "method": {"name": "r²SCAN with spin–orbit coupling", "program": "dft", "known_error": "In our tests on 11 semiconductors with no atom heavier than tellurium, r²SCAN's split-off energies were typically 5% under the measured ones (in Carrier and Wei, arXiv:cond-mat/0403409), while its gaps are usually too narrow, and its spin splittings have had only one test against measurement (Sakano et al., arXiv:1205.3005)."}, "notes": ["The bands, and so the gap, were made self-consistent with spin–orbit coupling, with no atom moved.", "The crystal has an inversion, which with time reversal keeps every level twofold, so no band's spins are split.", "Coordinates of k are in the reciprocal axes of the conventional cell.", "The remaining notes are on the crystal's structure and ground state.", "In a crystal of molecules, the gap in r²SCAN+rVV10 was typically 35 to 45% narrower than by G₀W₀ in our tests."], "structure": {"cell": {"a": 6.16, "b": 6.502, "c": 12.774, "alpha": 83.64, "beta": 80.08, "gamma": 72.21}, "sites": [["C", "2i", 0.0112, 0.2429, 0.4998], ["C", "2i", 0.0689, 0.2304, 0.9648], ["C", "2i", 0.1246, 0.1926, 0.5897], ["C", "2i", 0.1423, 0.2243, 0.3939], ["C", "2i", 0.2221, 0.7167, 0.3033], ["C", "2i", 0.2378, 0.2361, 0.1085], ["C", "2i", 0.2394, 0.2211, 0.2225], ["C", "2i", 0.2639, 0.2536, 0.8973], ["C", "2i", 0.3343, 0.6747, 0.3924], ["C", "2i", 0.4323, 0.2644, 0.0405], ["H", "2i", 0.078, 0.7822, 0.0677], ["H", "2i", 0.195, 0.7806, 0.7687], ["H", "2i", 0.2687, 0.7144, 0.6416], ["H", "2i", 0.2711, 0.258, 0.8118], ["H", "2i", 0.3109, 0.1283, 0.5811], ["H", "2i", 0.3184, 0.6969, 0.2235], ["H", "2i", 0.423, 0.7189, 0.9268], ["H", "2i", 0.5207, 0.6229, 0.3845], ["N", "2i", 0.008, 0.2152, 0.6876], ["N", "2i", 0.0541, 0.2498, 0.3006], ["N", "2i", 0.0541, 0.2207, 0.0705], ["N", "2i", 0.1758, 0.6886, 0.7135], ["N", "2i", 0.2193, 0.6923, 0.4907], ["N", "2i", 0.3708, 0.18, 0.3725], ["N", "2i", 0.4307, 0.1769, 0.2664], ["N", "2i", 0.4457, 0.2721, 0.9355]], "relaxed_in": "r²SCAN+rVV10", "starting_structure": "a measured one from the Crystallography Open Database"}, "values": {"r²SCAN_gap_without_the_coupling_eV": 2.83, "r²SCAN_gap_with_the_coupling_eV": 2.83, "valence_top_at": "zone-boundary point k = (0.5, 0.5, 0.5)", "conduction_bottom_at": "near k = (0.25, 0.5, 0.5)", "valence_spin_splitting_meV": 0, "valence_spin_splitting_coefficient_α_eV_Å": 0, "conduction_spin_splitting_meV": 0, "conduction_spin_splitting_coefficient_α_eV_Å": 0}, "ground_state": {"method": "r²SCAN+rVV10", "program": "dft", "energy_above_hull_meV_per_atom": 288, "magnetic_order": "none"}, "notes_on_the_results": {"notes": ["Without the coupling, neither edge is a threefold level that lies clear of the other bands, so no split-off energy is given.", "The remaining notes are on the crystal's structure and ground state.", "Its volume ends 6% smaller than in the measured structure from which it began. The calculation leaves out thermal and zero-point expansion."]}, "run_times": {"this_property": ["r²SCAN single point, 2 runs (52 atoms): 6 s (24 k-points) and 22 s (96 k-points) on 16 vCPUs (AMD EPYC).", "r²SCAN single point with band energies, 3 runs (52 atoms, 24 k-points): from 8 s (bands at 15 k-points) to 26 s (bands at 114 k-points) on 16 vCPUs (AMD EPYC), summing to 47 s.", "r²SCAN+SOC single point with band energies (52 atoms, 24 k-points, with a search for the band edges over many further k-points): 20 s on 16 vCPUs (Intel Xeon).", "Together these used 25 vCPU-minutes."]}}